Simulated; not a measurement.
{"formula": "ZnNiMnF6", "space_group": "P-31c", "property": "relaxed structure and formation energy", "method": {"name": "r²SCAN+U (U = 2.4 eV on Ni and 1.7 eV on Mn)", "program": "dft", "known_error": "On oxides and halides with a U in our tests, it missed measured formation enthalpies by 0.03 eV per atom and volumes by 1% on average. Its competing phases and elements may have used any of our builds. Put on one zero, their energies agreed within 0.13 meV per atom in nine of ten, but about one magnetic run in fifty ended in another state."}, "notes": ["A learned potential took the relaxation's first steps, and DFT finished it. No distortion of lower symmetry was looked for, except any that an order of spins or orbitals brings, so the crystal may be unstable against one.", "The hull is built from a list of measured and predicted phases of these elements, in the same method. Most of those were relaxed by a learned potential and then loosely by DFT, which in a few left the potential's cell as it was.", "The energies of the metals with a U, and of O₂, F₂ and Cl₂, each have a shift that is fitted to measured formation enthalpies.", "In our tests on fluorides of Cr and Co, the method favoured the metal's higher valence by about 0.2 eV per metal atom, which bears on the energy above the hull.", "Through its 6 F, Zn shares edges with 3 Ni, and corners with 6 Mn. Through its 6 F, Ni shares edges with 3 Zn, and corners with 6 Mn. Through its 6 F, Mn shares corners with 6 Zn and 6 Ni.", "The formation energy is relative to hcp Zn, Ni's fitted energy, Mn's fitted energy and F₂'s fitted energy.", "Our list of phases has no other structure of this formula, so none was compared.", "In our tests on five chlorides and bromides, the gap in r²SCAN with a U was up to 1.5 eV too narrow. We have tested no fluoride, whose gap may be several eV too narrow.", "r²SCAN+U can choose the wrong magnetic order, or give one to a crystal that really has none."], "structure": {"cell": {"a": 5.171, "c": 9.19}, "sites": [["Zn", "2c", "1/3", "2/3", 0.25], ["Ni", "2d", "2/3", "1/3", 0.25], ["Mn", "2b", 0, 0, 0], ["F", "12i", 0.003, 0.3434, 0.632]], "relaxed_in": "r²SCAN+U (U = 2.4 eV on Ni and 1.7 eV on Mn)", "before_relaxation": {"source": "a calculated one from the Alexandria database", "space_group": "P-31c", "cell": {"a": 5.25, "c": 9.286}, "sites": [["Zn", "2c", "1/3", "2/3", 0.25], ["Ni", "2d", "2/3", "1/3", 0.25], ["Mn", "2b", 0, 0, 0], ["F", "12i", 0.0049, 0.3438, 0.6321]]}}, "values": {"formation_energy_eV_per_atom": -2.612, "energy_above_hull_meV_per_atom": 10, "band_gap_eV": 3.48, "gap_is_direct": true, "least_direct_gap_eV": 3.48, "density_g_per_cm3": 4.57, "volume_Å3_per_atom": 11.82, "magnetic_order": "ferrimagnetic", "kind_of_order_is_decided_in_this_method": true, "net_moment_μB_per_formula_unit": 3.0, "dimensions_of_bonding": 3, "is_polar": false, "nearest_neighbours_Å": {"Ni–F": 2.01, "Zn–F": 2.03, "Mn–F": 2.14}, "neighbours": {"Zn": "6 F at 2.03 Å [ZnF₆ octahedron, angles 84 to 94°]", "Ni": "6 F at 2.01 Å [NiF₆ octahedron, angles 85 to 94°]", "Mn": "6 F at 2.14 Å [MnF₆ octahedron]", "F": "1 Ni at 2.01 Å, 1 Zn at 2.03 Å and 1 Mn at 2.14 Å"}, "shortest_distances_of_other_pairs_Å": {"Zn–Ni": 2.99, "Zn–Mn": 3.77, "Ni–Mn": 3.77}, "lowest_mixture_of_other_formulas": [{"formula": "MnF2", "space_group": "P4_2/mnm", "share_of_atoms": 0.333, "formation_energy_eV_per_atom": -2.953, "structure_is_from": "the Materials Project"}, {"formula": "NiF2", "space_group": "P4_2/mnm", "share_of_atoms": 0.333, "formation_energy_eV_per_atom": -2.309, "structure_is_from": "the Materials Project"}, {"formula": "ZnF2", "space_group": "P4_2/mnm", "share_of_atoms": 0.333, "formation_energy_eV_per_atom": -2.605, "structure_is_from": "the Materials Project"}], "energy_above_that_mixture_meV_per_atom": 10}, "notes_on_the_results": {"notes": ["Occupations of the d shells' natural orbitals, out of 1 for each spin, with U = 1.7 eV on Mn and 2.4 eV on Ni: Ni, majority 1.00 × 5 and minority 1.00 × 3, 0.11 × 2; Mn, majority 1.00 × 3, 0.99 × 2 and minority 0.06 × 2, 0.02 × 3.", "The band gap is direct, at Γ. Both edges of the gap belong to the majority spin."]}, "run_times": {"relaxation_and_ground_state": ["The learned potential PET-OMat, first guess at the structure, which DFT may not use (18 atoms): 13 s on 4 vCPUs (AMD EPYC).", "r²SCAN+U single point, 6 runs (18 atoms, 48 k-points, spin-polarised): from 9 s (light settings) to 14 s on 4 vCPUs (AMD EPYC), summing to 71 s.", "r²SCAN+U single point, 5 runs (spin-polarised): from 8 s to 13 s (both of those: 36 atoms, 24 k-points, light settings) on 16 vCPUs (AMD EPYC), summing to 54 s.", "r²SCAN+U relaxation (18 atoms, 48 k-points, spin-polarised, 6 steps): 12 s on 16 vCPUs (AMD EPYC).", "r²SCAN+U single point with band energies, 2 runs (18 atoms, 196 k-points, spin-polarised): 13 s (bands at 3 k-points) and 17 s (bands at 52 k-points) on 16 vCPUs (AMD EPYC).", "Together these used 31 vCPU-minutes."]}}